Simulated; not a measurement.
{"formula": "Rb2HgBrCl3", "space_group": "Immm", "property": "relaxed structure and formation energy", "method": {"name": "r²SCAN+rVV10", "program": "dft"}, "notes": ["A learned potential took the relaxation's first steps, and DFT finished it. No distortion of lower symmetry was looked for, except any that an order of spins or orbitals brings, so the crystal may be unstable against one.", "The values with spin–orbit coupling rest on a further run, with no atom moved. All the others leave it out.", "The hull is built from a list of measured and predicted phases of these elements, in the same method. Most of those were relaxed by a learned potential and then loosely by DFT, which in a few left the potential's cell as it was.", "A label such as Cl1 counts that element's sites, in the structure's order.", "The formation energy is relative to bcc Rb, solid Hg, solid Br₂ and Cl₂ molecules.", "Our list of phases has no other structure of this formula, so none was compared.", "The gap of a halide in r²SCAN+rVV10 is typically 25 to 35% too narrow, by our tests."], "structure": {"cell": {"a": 5.333, "b": 5.46, "c": 16.109}, "sites": [["Rb", "4i", 0, 0, 0.361], ["Hg", "2a", 0, 0, 0], ["Br", "2d", 0.5, 0, 0.5], ["Cl", "2b", 0, 0.5, 0.5], ["Cl", "4i", 0, 0, 0.1629]], "relaxed_in": "r²SCAN+rVV10", "before_relaxation": {"source": "a calculated one from the Alexandria database", "space_group": "Immm", "cell": {"a": 5.505, "b": 5.63, "c": 16.262}, "sites": [["Rb", "4i", 0, 0, 0.3618], ["Hg", "2a", 0, 0, 0], ["Br", "2d", 0.5, 0, 0.5], ["Cl", "2b", 0, 0.5, 0.5], ["Cl", "4i", 0, 0, 0.1618]]}}, "values": {"formation_energy_eV_per_atom": -1.585, "energy_above_hull_meV_per_atom": 51, "cohesive_energy_eV_per_atom": 2.7, "band_gap_eV": 1.5, "gap_is_direct": false, "least_direct_gap_eV": 2.86, "density_g_per_cm3": 3.95, "volume_Å3_per_atom": 33.51, "magnetic_order": "none", "formation_energy_with_spin_orbit_eV_per_atom": -1.581, "band_gap_with_spin_orbit_eV": 1.46, "least_direct_gap_with_spin_orbit_eV": 2.82, "dimensions_of_bonding": 3, "is_polar": false, "nearest_neighbours_Å": {"Hg–Cl": 2.62, "Hg–Br": 2.73, "Rb–Cl": 3.19}, "neighbours": {"Rb": "7 Cl (1 at 3.19, 2 at 3.53 and 4 at 3.84 Å) and 2 Br at 3.48 Å", "Hg": "4 Cl (2 at 2.62 and 2 at 2.67 Å) and 2 Br at 2.73 Å [HgCl₄Br₂ octahedron]", "Br": "2 Hg at 2.73 Å (180° apart) and 4 Rb at 3.48 Å", "Cl1": "2 Hg at 2.67 Å (180° apart) and 4 Rb at 3.53 Å", "Cl2": "1 Hg at 2.62 Å and 5 Rb (1 at 3.19 and 4 at 3.84 Å)"}, "lowest_mixture_of_other_formulas": [{"formula": "Rb4HgCl6", "space_group": "R-3c", "share_of_atoms": 0.524, "formation_energy_eV_per_atom": -1.927, "structure_is_by_analogy": true}, {"formula": "RbHgBr3", "space_group": "Pnma", "share_of_atoms": 0.238, "formation_energy_eV_per_atom": -1.157, "structure_is_by_analogy": true}, {"formula": "RbHgCl3", "space_group": "Pnma", "share_of_atoms": 0.238, "formation_energy_eV_per_atom": -1.474, "structure_is_by_analogy": true}], "energy_above_that_mixture_meV_per_atom": 51}, "notes_on_the_results": {"notes": ["Through its 2 Br and 4 Cl, Hg shares corners with 4 Hg (Hg–Cl/Br–Hg 180°). That count leaves out Rb.", "No moments survive from a start with parallel spins.", "The band gap is indirect, from the zone-boundary point k = (0.5, 0.5, 0) to Γ. The least direct gap lies at Γ. Here k is in the reciprocal axes of the conventional cell."], "on_the_method": {"known_error": "On compounds with a large volume per atom in our tests, it missed measured formation enthalpies by 0.06 eV per atom and volumes by 1.7% on average. Its competing phases and elements may have used any of our builds. Put on one zero, their energies agreed within 0.13 meV per atom in nine of ten, but about one magnetic run in fifty ended in another state."}}, "run_times": {"relaxation_and_ground_state": ["The learned potential PET-MAD, first guess at the structure, which DFT may not use (7 atoms): 13 s on 4 vCPUs (AMD EPYC).", "r²SCAN+rVV10 single point, 3 runs (7 atoms): from 4 s (24 k-points) to 16 s (147 k-points) on 4 vCPUs (Intel Xeon), summing to 34 s.", "r²SCAN+rVV10 relaxation (7 atoms, 36 k-points, 6 steps): 14 s on 4 vCPUs (Intel Xeon).", "r²SCAN+rVV10 single point with band energies, 3 runs (7 atoms, 36 k-points): from 5 s (bands at 15 k-points) to 22 s (bands at 63 k-points) on 4 vCPUs (Intel Xeon), summing to 33 s.", "r²SCAN+rVV10+SOC single point with band energies (7 atoms, 24 k-points, bands at 10 k-points): 5 s on 16 vCPUs (AMD EPYC).", "Together these used 7.6 vCPU-minutes."]}}